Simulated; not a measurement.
{"formula": "AcHgIO6", "space_group": "P312", "property": "orbital make-up of the electronic states", "method": {"name": "r²SCAN, with Löwdin's projections of the states", "program": "our DFT code", "known_error": "In our tests on 61 crystals, our DFT code and VASP agreed within 0.05 eV on a centre and 1 point on a share nine times in ten, but another choice of orbitals often changes a share by 10 to 60% of itself, and typically moves a centre by 0.1 eV, or by 0.3 for an early metal's d and 0.7 for a metal's p."}, "notes": ["Our DFT code projects the states on free atoms' orbitals, made orthogonal by Löwdin's method, and our own script averages over energy, so counts and shares are approximate.", "A shell's centre is the mean energy of the middle 80% of its filled states, over all its element's atoms, and its marks are the means around their 10% and 90% points. Its count includes its share of the bonds, so a formally empty shell has one too.", "What a shell has below the lowest energy that is counted, as in the 2s bands of N, O and F, is left out, so its count can be short.", "Energies are from the valence-band top, and states are counted down to −12 eV, or −17 for Hg 5d. A shell may have gaps between its marks, so its centre is a mean and needn't be a level. Weight in a distant band can pull a mark far out, and the centre too.", "The shares of the highest filled and the lowest empty state are means over any states that are degenerate with them. Those within 0.3 eV can differ, since a flatter band nearby can outweigh that state.", "The d shell of Ac is wide enough to take in part of the neighbours' states, so its weight in the filled states can be too high.", "The f shell of Ac is empty in the free atom, so its count is mixed in from other states, and its weight in the filled states depends much on the projection.", "These states are calculated without spin–orbit coupling, which would split Hg 5d and I 5p.", "The remaining notes are on the crystal's structure and ground state.", "The gap in r²SCAN is typically 20 to 30% too narrow, by our tests."], "caution": "Some of these results are doubtful; see the notes after them.", "structure": {"cell": {"a": 5.644, "c": 5.122}, "sites": [["Hg", "1a", 0, 0, 0], ["Ac", "1d", "1/3", "2/3", 0.5], ["I", "1e", "2/3", "1/3", 0], ["O", "6l", 0.3943, 0.0591, 0.7873]], "relaxed_in": "r²SCAN", "starting_structure": "a calculated one from the Alexandria database"}, "values": {"filled_shells": {"Hg 5d": {"electrons_per_atom": 9.9, "centre_eV": -4.83, "lower_mark_eV": -6.0, "upper_mark_eV": -2.0}, "Ac 6d": {"electrons_per_atom": 1.0, "centre_eV": -3.34, "lower_mark_eV": -6.9, "upper_mark_eV": -1.0}, "Ac 5f": {"electrons_per_atom": 0.4, "centre_eV": -2.74, "lower_mark_eV": -5.9, "upper_mark_eV": -0.7}, "I 5p": {"electrons_per_atom": 1.4, "centre_eV": -6.26, "lower_mark_eV": -6.8, "upper_mark_eV": -4.5}, "O 2p": {"electrons_per_atom": 4.9, "centre_eV": -2.54, "lower_mark_eV": -6.0, "upper_mark_eV": -0.5}}, "shares_within_0.3_eV_of_the_valence_band_top_percent": {"O 2p": 81, "Hg 5d": 15, "Ac 6d": 1, "Ac 5f": 1, "the rest": 2}, "shares_within_0.3_eV_of_the_conduction_band_bottom_percent": {"O 2p": 29, "Ac 5f": 1, "Hg 5d": 1, "Ac 6d": 1, "the rest": 68}, "shares_of_the_highest_filled_state_percent": {"O 2p": 82, "Hg 5d": 16, "Ac 6d": 1, "the rest": 1}, "shares_of_the_lowest_empty_state_percent": {"O 2p": 26, "Hg 5d": 1, "Ac 5f": 1, "Ac 6d": 1, "the rest": 72}}, "ground_state": {"method": "r²SCAN", "program": "our DFT code", "energy_above_hull_meV_per_atom": 0, "magnetic_order": "none"}, "notes_on_the_results": {"notes": ["The rest of the states lies in shells that aren't named, such as most elements' outer s, or in no orbital, as between the atoms. At the conduction-band bottom it is so large that the named shells are a poor description. Most metals' empty p shells aren't projected on, so their neighbours' counts and shares take in part of that weight."]}, "run_times": {"this_property": ["Our DFT code, r²SCAN single point with density of states (9 atoms, 5×5×5 k-mesh, 1,584-point k-mesh for the density of states): 20 s on 16 vCPUs (Intel Xeon)."]}}